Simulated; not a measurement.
{"formula": "La4CoAu3", "space_group": "P4/mmm", "property": "altermagnetism and spin splitting", "method": {"name": "r²SCAN", "program": "dft", "known_error": "Its classing of a given order agreed with a second analysis for all 137 antiferromagnets in our tests, so it is as sure as the calculated order and structure."}, "notes": ["The values leave out spin–orbit coupling.", "The remaining notes are on the crystal's structure and ground state.", "r²SCAN puts the magnetic metals Cr, Fe and Co too low in energy beside many of their compounds, so one that has been made can seem unstable, most of all where that element is among its competing phases.", "r²SCAN can give a metal moments that are too large, or that the real one lacks, and can choose the wrong order."], "values": {"is_altermagnet": false, "largest_spin_moment_within_a_sphere_μB": 1.66}, "structure": {"cell": {"a": 3.712, "c": 15.046}, "sites": [["La", "2g", 0, 0, 0.1153], ["La", "2g", 0, 0, 0.3724], ["Co", "1c", 0.5, 0.5, 0], ["Au", "1d", 0.5, 0.5, 0.5], ["Au", "2h", 0.5, 0.5, 0.2443]], "relaxed_in": "r²SCAN", "starting_structure": "a guess, made by putting other elements into a known structure and scaling its cell"}, "ground_state": {"method": "r²SCAN", "program": "dft", "energy_above_hull_meV_per_atom": 85, "magnetic_order": "antiferromagnetic"}, "notes_on_the_results": {"notes": ["In the calculated order, spins are parallel out to 14.85 Å, and opposed in all of the Co–Co pairs at 15.05 Å and in none at 15.30 Å. The real crystal's pattern can be another.", "It isn't an altermagnet, since a translation takes one spin's atoms to the other's, which makes the two spins' bands the same at every k-point. None of the orders that were searched is one."]}}